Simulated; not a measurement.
{"conductor": "Cu2Al3 (D513)", "space_group": "P-3m1 (164)", "shape": "a free-standing wire along [10-10]", "atoms_in_the_bare_cut's_repeat": "Al22Cu16", "nominal_diameter_nm_at_r²SCAN's_lattice": 0.99, "series": ["The wires of Cu2Al3 (D513) along [10-10]"], "about": "The ballistic conductance counts the channels that are open along the current, with the atoms at rest. It's the most that this perfect periodic structure could pass, with ideal contacts, and isn't a resistivity: a real line conducts far less once it's longer than a mean free path, and roughness can scatter its surface's states most.", "method": "Plane-wave PAW DFT in VASP, in r²SCAN, PBEsol and RPBE, at 450 eV, with the datasets Al and Cu, about 11 Å of vacuum and no dipole correction. The structure is r²SCAN's, and in PBEsol and RPBE it's scaled evenly to that method's own bulk volume, without being relaxed again. The self-consistent run, which gives the work function, has a Gaussian smearing of 0.06 eV, and k-points that span 60 Å or more. In its fixed potential we took the bands and their slopes at 27 k-points in r²SCAN, on a mesh that is 3 times as fine near the Fermi level. Our own script then continued each level linearly across its cell of that mesh, found the chemical potential at 300 K, and averaged the number of open channels over the electrons' energies. The bulk's values are calculated likewise, along the same direction. The nominal diameter and cross-section are those of a cylinder that holds the conductor's atoms at the bulk's mean volume for an atom. The excess energy is at 0 K, over as much of the bulk crystal as its atoms make, with the rest as Cu metal. That is a lower bound, as the conductor may form a richer compound before it can stand beside that element. 1 fΩ m² is 10⁻¹⁵ Ω m², and one quantum is 77.5 µS.", "structure_found_by": "Of the round cuts of about this diameter through the crystal, we took the one that breaks the fewest bonds for its girth and keeps near the formula, by a count of bonds and not by DFT. It keeps r²SCAN's bulk lattice along its axis, in the shortest repeat. PBEsol relaxed all its atoms, both as cut and from a shaken start with no symmetry. The shaken one ended no lower, to within 11 meV, so r²SCAN then relaxed the other. Longer repeats and other packings weren't searched, so it needn't be the lowest form, and a real wire might reconstruct or break up. r²SCAN's relaxation has 0.1 eV of smearing, and k-points that span 80 Å or more. With those it also tried a start with parallel moments and one with mixed signs. No moment of 0.1 μB stayed that lowers the cell by 3 meV. r²SCAN's final run at that structure had no spin and a conductance along [10-10] of 0.472 per fΩ m². Another start ended 41 meV lower, with a largest moment of 0.08 μB and a conductance along [10-10] of 0.379 per fΩ m². We then relaxed it once more, from that other start, with the final run's settings, and with each stage taking the last one's density. It then lay 48 meV below the first of those two states. The results are all at this last structure, where the other methods have no spin, unless a start from r²SCAN's moments, scaled up, ended over 3 meV lower, and a gain of under 30 meV held on denser k-points. Another magnetic order may be lower still.", "tests": "Our sums gave free electrons' exact conductance within 1% in one, two and three dimensions, but they can miscount at a node or a small gap, usually upwards, unless the mesh there is very fine. Several metals' bulk conductances are within about 1% of those that a second code, our DFT code, gave by another method, and CoSi's and CuAl2's within 3%. A finer mesh moved most tested bulks' by at most about 1%. In six wires, of Cu, Ru, Mo, NiAl, CoSi and NbAs, a cutoff of 600 eV, 5 Å more vacuum or denser k-points in the self-consistent run moved r²SCAN's conductance by at most 1.3%, its excess energy by 0.2% and its work function by 0.09 eV (2%). Two other settings matter more. ", "lab_check": "The conductance hasn't been checked against measurements. The work functions missed our check, on 24 clean faces of ten elements, in films of 1.5 nm or more, against Derry, Kern and Worth's recommended values (as arXiv:1902.07811 quotes them). On average r²SCAN's were 0.28 eV (5.9%) off, PBEsol's 0.20 eV (4.2%) and RPBE's 0.41 eV (8.7%), mostly too low, where our mark was 5%. Their changes between faces were 38 to 43% off, against a mark of 35%, though about 89% had the right sign.", "doubts": ["Some of these results are doubtful; see the notes after them."], "results": {"r²SCAN": {"ballistic_conductance_along": {"[10-10]": {"in_quanta_of_2e2_over_h": 3.7, "per_area_of_the_cross_section_per_fOhm_m2": 0.369, "the_bulk's_per_fOhm_m2": 0.558, "over_the_bulk's": 0.661, "quanta_with_the_chemical_potential_shifted_by_eV": {"-0.2": 3.27, "-0.1": 3.69, "+0.1": 3.64, "+0.2": 3.75}, "percent_in_the_up_spin": 56, "conductivity_over_the_bulk's_if_all_states_had_one_lifetime": 0.273}}, "density_of_states_at_the_chemical_potential_per_eV_and_atom_of_the_conductor": 0.307, "the_bulk's_density_of_states": 0.19, "work_function_eV": 4.46, "excess_energy_eV_per_atom": 0.548, "excess_energy_per_nominal_surface_J_m2": 1.51, "moments_in_the_atoms'_spheres_muB": {"least": 0.0, "most": 0.09, "sum": 0.52}}, "PBEsol": {"lengths_scaled_by": 1.0001, "ballistic_conductance_along": {"[10-10]": {"in_quanta_of_2e2_over_h": 5.4, "per_area_of_the_cross_section_per_fOhm_m2": 0.539, "the_bulk's_per_fOhm_m2": 0.591, "over_the_bulk's": 0.911, "quanta_with_the_chemical_potential_shifted_by_eV": {"-0.2": 3.36, "-0.1": 3.91, "+0.1": 3.46, "+0.2": 4.33}, "conductivity_over_the_bulk's_if_all_states_had_one_lifetime": 0.281}}, "density_of_states_at_the_chemical_potential_per_eV_and_atom_of_the_conductor": 0.671, "the_bulk's_density_of_states": 0.234, "work_function_eV": 4.4, "excess_energy_eV_per_atom": 0.554, "excess_energy_per_nominal_surface_J_m2": 1.52, "another_state_of_the_spins": {"from": "larger starting moments", "the_cell's_energy_over_the_state_above_eV": -0.004, "moments_muB": {"least": 0.0, "most": 0.02, "sum": 0.18}, "check": "With k-points that span 150 Å, starting from larger moments lowered the cell by 2.11 meV at best, perhaps in another state. That is under 3 meV, so a run with no spin is kept.", "conductance_per_area_per_fOhm_m2": {"[10-10]": 0.508}}}, "RPBE": {"lengths_scaled_by": 1.0197, "ballistic_conductance_along": {"[10-10]": {"in_quanta_of_2e2_over_h": 4.78, "per_area_of_the_cross_section_per_fOhm_m2": 0.459, "the_bulk's_per_fOhm_m2": 0.618, "over_the_bulk's": 0.742, "quanta_with_the_chemical_potential_shifted_by_eV": {"-0.2": 3.31, "-0.1": 4.05, "+0.1": 3.98, "+0.2": 4.26}, "percent_in_the_up_spin": 51, "conductivity_over_the_bulk's_if_all_states_had_one_lifetime": 0.267}}, "density_of_states_at_the_chemical_potential_per_eV_and_atom_of_the_conductor": 0.534, "the_bulk's_density_of_states": 0.274, "work_function_eV": 4.27, "excess_energy_eV_per_atom": 0.434, "excess_energy_per_nominal_surface_J_m2": 1.15, "moments_in_the_atoms'_spheres_muB": {"least": 0.0, "most": 0.04, "sum": 0.4}, "another_state_of_the_spins": {"from": "a run with no spin, so the values above are from larger starting moments", "the_cell's_energy_over_the_state_above_eV": 0.012, "moments_muB": "none", "check": "With k-points that span 150 Å, starting from larger moments lowered the cell by 11.01 meV at best, perhaps in another state. That is over 3 meV, so the lower state is taken.", "conductance_per_area_per_fOhm_m2": {"[10-10]": 0.551}}}}, "agreement_on_the_conductance_per_area": {"[10-10]": {"range_across_methods_as_percent_of_their_mean": 37, "it_is": "below the bulk's in every method"}}, "inside_the_wire": {"about": "In r²SCAN. The shares of the conductance along [10-10] weigh each state by its projections on the atoms' spheres, which favour d orbitals.", "a_bond_joins_atoms_of_the_ideal_cut_within_A": 3.0, "percent_of_the_bulk's_bonds_lost": 23, "mean_change_in_a_bond's_length_percent": -0.8, "widest_distance_across_between_nuclei_A": 9.4, "percent_of_atoms_that_lost_a_bond": 74, "percent_of_the_conductance_on_those": 74}, "structure_in_r²SCAN": {"repeat_A": [[7.095, 0.0, 0.0]], "currents'_directions": {"[10-10]": [1.0, 0.0, 0.0]}, "atoms_A": [["Al", 4.74, 6.344, 8.528], ["Al", 1.192, 4.207, 8.527], ["Al", 2.401, 6.348, 10.064], ["Al", 5.949, 4.202, 10.064], ["Cu", 2.385, 6.331, 7.701], ["Cu", 5.933, 4.219, 7.701], ["Al", -0.015, 6.271, 6.82], ["Al", 3.532, 4.28, 6.82], ["Cu", 4.701, 6.092, 10.926], ["Cu", 1.154, 4.458, 10.925], ["Cu", 4.716, 6.249, 6.001], ["Cu", 1.168, 4.301, 5.999], ["Al", -0.04, 6.351, 12.158], ["Al", 3.507, 4.199, 12.158], ["Al", 1.185, 8.401, 8.691], ["Al", 4.733, 2.149, 8.691], ["Al", 5.917, 8.258, 10.144], ["Al", 2.369, 2.293, 10.144], ["Cu", 5.964, 8.36, 7.707], ["Cu", 2.416, 2.191, 7.707], ["Al", 0.068, 2.104, 6.766], ["Al", 3.616, 8.447, 6.765], ["Cu", 1.155, 8.225, 11.159], ["Cu", 4.703, 2.325, 11.158], ["Cu", 2.369, 6.302, 12.511], ["Cu", 5.917, 4.247, 12.51], ["Al", 2.337, 6.408, 5.23], ["Al", 5.883, 4.142, 5.231], ["Cu", 1.176, 8.333, 6.286], ["Cu", 4.723, 2.216, 6.286], ["Al", 0.019, 2.177, 11.707], ["Al", 3.566, 8.373, 11.707], ["Al", 4.666, 6.426, 13.408], ["Al", 1.118, 4.123, 13.408], ["Cu", 5.836, 8.373, 12.493], ["Cu", 2.288, 2.176, 12.494], ["Al", 5.997, 8.297, 5.298], ["Al", 2.45, 2.253, 5.297]]}, "notes_on_the_results": {"doubts": ["It has moments in r²SCAN, unlike the bulk in these runs. r²SCAN tends to overestimate a metal's moments, so they may be too large or spurious.", "Only r²SCAN's and RPBE's values are of a state with spin, as the other methods' final runs have none, which is part of their spread.", "In r²SCAN two starts ended in different states of the spins, and this is the lowest that we found.", "In PBEsol and RPBE two starts ended in different states of the spins. "]}, "run_times": ["r²SCAN relaxation of a bulk crystal, in VASP, 3 runs (1 to 5 atoms): 18 to 263 s each on 16 vCPUs (AMD EPYC).", "r²SCAN bands of a bulk crystal, in VASP (5 atoms): 396 s on 32 vCPUs (AMD EPYC).", "PBEsol relaxation of a bulk crystal, in VASP, 4 runs (1 to 5 atoms): 5 to 96 s each on 16 vCPUs (AMD EPYC).", "PBEsol bands of a bulk crystal, in VASP (5 atoms): 164 s on 32 vCPUs (AMD EPYC).", "RPBE relaxation of a bulk crystal, in VASP, 4 runs (1 to 5 atoms): 6 to 106 s each on 16 vCPUs (AMD EPYC, Intel Xeon).", "RPBE bands of a bulk crystal, in VASP (5 atoms): 156 s on 32 vCPUs (AMD EPYC).", "PBEsol relaxation of a wire, in VASP, 2 runs (38 atoms): 1,185 to 1,492 s each on 32 vCPUs (AMD EPYC).", "r²SCAN relaxation of a wire, in VASP (38 atoms): 1,655 s on 32 vCPUs (AMD EPYC).", "r²SCAN single point of a wire, in VASP, 5 runs (38 atoms): 845 to 1,731 s each on 32 vCPUs (AMD EPYC, Intel Xeon).", "r²SCAN bands of a wire, in VASP, 2 runs (38 atoms): 3,611 to 6,280 s each on 32 vCPUs (AMD EPYC).", "r²SCAN single point of a bulk crystal, in VASP, 2 runs (1 to 5 atoms): 20 to 534 s each on 16 vCPUs (AMD EPYC).", "PBEsol bands of a wire, in VASP, 3 runs (38 atoms): 1,344 to 6,137 s each on 32 vCPUs (AMD EPYC, Intel Xeon).", "PBEsol single point of a bulk crystal, in VASP, 2 runs (1 to 5 atoms): 9 to 192 s each on 16 vCPUs (AMD EPYC, Intel Xeon).", "RPBE bands of a wire, in VASP, 3 runs (38 atoms): 1,557 to 3,120 s each on 32 vCPUs (AMD EPYC).", "RPBE single point of a bulk crystal, in VASP, 2 runs (1 to 5 atoms): 11 to 305 s each on 16 vCPUs (AMD EPYC, Intel Xeon).", "r²SCAN relaxation and then bands of a wire, in VASP (38 atoms): 13,409 s on 32 vCPUs (AMD EPYC).", "PBEsol single point of a wire, in VASP, 4 runs (38 atoms): 635 to 2,449 s each on 32 vCPUs (AMD EPYC, Intel Xeon).", "RPBE single point of a wire, in VASP, 4 runs (38 atoms): 642 to 1,648 s each on 32 vCPUs (AMD EPYC, Intel Xeon)."]}